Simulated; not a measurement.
{"formula": "MgAg", "space_group": "Pm-3m", "property": "relaxed structure and ground state", "method": {"name": "RPBE", "program": "dft", "in_general": "The crystal is relaxed with density functional theory in a plane-wave PAW code, using RPBE, a GGA functional, with spin. DFT starts from a learned potential's guess (PET-MAD or PET-OMat) where that lies near the starting structure, and from the starting structure too where the guess goes far. A few collinear magnetic orders are tried wherever a moment survives, and the relaxation keeps the starting symmetry unless such an order lowers it. All this is at 0 K, for perfectly ordered crystals, without zero-point energy, spin–orbit coupling, a Hubbard U or long-range dispersion forces."}, "values": {"volume_Å3_per_atom": 19.32, "density_g_per_cm3": 5.68, "formation_energy_eV_per_atom": -0.238, "band_gap_eV": 0.0, "magnetic_order": "none"}, "structure": {"cell": {"a": 3.381}, "sites": [["Mg", "1a", 0, 0, 0], ["Ag", "1b", 0.5, 0.5, 0.5]], "relaxed_in": "RPBE", "starting_structure": "a measured one from the Crystallography Open Database", "before_relaxation": {"space_group": "Pm-3m", "cell": {"a": 3.311}, "sites": [["Mg", "1a", 0, 0, 0], ["Ag", "1b", 0.5, 0.5, 0.5]]}}, "measured": ["Measured at an unlisted temperature: a = 3.311 Å (Matsuo et al., Scripta Metallurgica, 1978; COD 1509456). The relaxed volume is 6.5% larger."], "notes_on_the_results": {"notes": ["Relaxed MgAg: space group Pm-3m, 2 atoms in the primitive cell, 19.32 Å³ per atom, 5.68 g/cm³", "Neighbours: Mg has 8 Ag at 2.93 Å and 6 Mg at 3.38 Å. Ag has 8 Mg at 2.93 Å and 6 Ag at 3.38 Å.", "Formation energy: −0.238 eV per atom, from hcp Mg (space group P6_3/mmc) and fcc Ag (space group Fm-3m).", "Magnetism: no moments. No lower state came from starting with parallel spins.", "Band gap (RPBE): none, so it is a metal. The density of states at the Fermi level, averaged over about 0.1 eV, is 0.30 per eV per atom."]}, "run_times": {"this_calculation": ["The learned potential PET-MAD, first guess at the structure, which DFT may not use (2 atoms): 14 s on 4 vCPUs (Intel Xeon).", "RPBE single point, 4 runs (2 atoms): from 1 s (1,372 k-points, light settings) to 3 s (1,372 k-points, spin-polarised, light settings) on 4 vCPUs, summing to 8 s.", "RPBE relaxation, 2 runs (2 atoms): 7 s (5,488 k-points, 4 steps) and 10 s (2,916 k-points, 5 steps) on 4 vCPUs.", "RPBE single point with band energies (2 atoms, 1,024 k-points, bands at 190 k-points): 2 s on 4 vCPUs (AMD EPYC).", "Together these used 2.7 vCPU-minutes."]}}